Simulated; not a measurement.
{"formula": "RbAgScCl6", "space_group": "C2", "property": "Bader charges", "method": {"name": "r²SCAN+rVV10, with Bader's analysis of the density", "program": "our DFT code", "known_error": "In our tests on over 100 crystals, our DFT code's and VASP's mean charges of an element differed by 0.01 e in the median, and by about 0.3 e at most, in perchlorates, where our DFT code's match a calculation with all the electrons."}, "notes": ["Sites are numbered by element in the order of the structure's list, and are given only where an element's atoms differ by 0.05 e or more.", "A Bader charge is not an oxidation state: in a salt it's usually smaller, and in an alloy it also counts how the atoms share the space.", "Our own script averages the atoms' charges, and gives any maximum of the density on a bond between two like atoms of a non-metal or metalloid to those atoms.", "The remaining notes are on the crystal's structure and ground state.", "Without a U, the gap in r²SCAN+rVV10 of a compound with moments on an open d shell can be several times too narrow.", "r²SCAN+rVV10 can choose the wrong magnetic order, or give one to a crystal that really has none."], "caution": "The crystal's structure or ground state is in some doubt; see the notes after the results.", "values": {"mean_charges_e": {"Rb": 0.89, "Ag": 0.86, "Sc": 2.02, "Cl": -0.63}, "charges_of_unlike_sites_e": {"Cl1": -0.58, "Cl2": -0.7, "Cl3": -0.61}, "mean_basin_volumes_Å3": {"Rb": 28.8, "Ag": 17.0, "Sc": 9.7, "Cl": 32.9}}, "structure": {"cell": {"a": 6.915, "b": 10.976, "c": 7.073, "beta": 94.21}, "sites": [["Rb", "2a", 0, 0, 0], ["Ag", "2b", 0, 0.3136, 0.5], ["Sc", "2b", 0, 0.6579, 0.5], ["Cl", "4c", 0.1194, 0.4802, 0.7102], ["Cl", "4c", 0.1652, 0.7908, 0.7299], ["Cl", "4c", 0.1967, 0.1575, 0.6803]], "relaxed_in": "r²SCAN+rVV10", "starting_structure": "a calculated one from the Alexandria database"}, "ground_state": {"method": "r²SCAN+rVV10", "program": "our DFT code", "energy_above_hull_meV_per_atom": 62, "magnetic_order": "ferromagnetic", "kind_of_order_is_decided_in_this_method": false}, "notes_on_the_results": {"notes": ["The basins leave out 6% of the cell, where the density is under 0.001 electrons per bohr³.", "The remaining notes are on the crystal's structure and ground state.", "The magnetic order is undecided, since the lowest states are too close to rank with confidence.", "The gap depends on the order: in r²SCAN+rVV10 and on the same k-points, another state, with opposed spins and no net moment, has a gap that is 0.05 eV wider."]}, "run_times": {"this_property": ["Our DFT code, r²SCAN+rVV10 single point with Bader charges (9 atoms, 196 k-points, spin-polarised): 45 s on 16 vCPUs (Intel Xeon)."]}}